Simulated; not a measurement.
{"formula": "Ac2FeInO6", "space_group": "C2/m", "property": "electric field gradients and quadrupole couplings", "method": {"name": "r²SCAN+U (U = 2.5 eV on Fe)", "program": "dft", "known_error": "In our tests on 74 crystals, none a known magnet or with a U, 83 quadrupole couplings lay typically 10% from the measured ones, but small ones can be far off, and in four salts with nearly degenerate d orbitals Fe's Mössbauer splittings were mostly 1.6 to 3 times too large."}, "notes": ["The gradients are for atoms at rest. Vzz is the tensor's principal value of largest size. A coupling is the size of eQVzz/h, for the isotope's tabulated quadrupole moment Q (Stone, IAEA, INDC(NDS)-0833, 2021). A site's number counts its element's sites in the structure's order.", "Spin–orbit coupling is left out, which can move the gradients at and beside In. In our tests it moved some heavy elements' by next to nothing, and Bi's in Bi₂Se₃ by over half.", "We haven't compared a gradient at Ac with measurement, so the known error doesn't cover it.", "The gradients are those of the magnetic state, whose order, uneven filling of the orbitals or slight distortion can give a site a gradient or an asymmetry that the structure's symmetry forbids. Where it makes a site's atoms differ, the largest is given. An NQR line leaves out the hyperfine field of that order, which would split it.", "The remaining notes are on the crystal's structure and ground state.", "In our tests on oxides, the gap in r²SCAN with a U missed measured ones by 0.5 eV on average, and was about as often too wide as too narrow.", "r²SCAN+U can choose the wrong magnetic order, or give one to a crystal that really has none."], "caution": "Some of these results are doubtful; see the notes after them.", "values": {"sites": {"Fe": {"Vzz_1e21_V_per_m2": -0.96, "asymmetry": 0.42}, "In": {"Vzz_1e21_V_per_m2": -1.76, "asymmetry": 0.52, "Vzz_axis": "at 46° to its shortest bond (to O)", "isotope": "115In", "quadrupole_coupling_size_MHz": 32.8, "highest_NQR_line_MHz": 5.34}, "Ac": {"Vzz_1e21_V_per_m2": -23.5, "asymmetry": 0.83}, "O1": {"Vzz_1e21_V_per_m2": 4.7, "asymmetry": 0.42, "isotope": "17O", "quadrupole_coupling_size_MHz": 2.91, "highest_NQR_line_MHz": 0.846}, "O2": {"Vzz_1e21_V_per_m2": 4.42, "asymmetry": 0.03, "isotope": "17O", "quadrupole_coupling_size_MHz": 2.73, "highest_NQR_line_MHz": 0.82}}}, "structure": {"cell": {"a": 9.998, "b": 5.756, "c": 5.834, "beta": 125.22}, "sites": [["Fe", "2a", 0, 0, 0], ["In", "2d", 0, 0.5, 0.5], ["Ac", "4i", 0.2511, 0, 0.7601], ["O", "4i", 0.2422, 0, 0.3251], ["O", "8j", 0.0469, 0.2439, 0.8055]], "relaxed_in": "r²SCAN+U (U = 2.5 eV on Fe)", "starting_structure": "a calculated one from the Alexandria database"}, "ground_state": {"method": "r²SCAN+U", "program": "dft", "energy_above_hull_meV_per_atom": 31, "magnetic_order": "antiferromagnetic"}, "notes_on_the_results": {"notes": ["By Löwdin's projections, In's p orbital along the axis of Vzz holds 0.42 electrons, and the two across it 0.42 each on average. These counts move charge from anions to cations, so they compare only between sites with like neighbours, and to about 0.03 electron. In our tests an imbalance of under 0.2 electron followed the gradient poorly.", "Where the asymmetry is near 1, Vzz's sign and axis say little."]}, "run_times": {"this_property": ["r²SCAN+U single point with electric field gradients (20 atoms, 150 k-points, spin-polarised): 73 s on 16 vCPUs (Intel Xeon).", "r²SCAN+U single point (20 atoms, 150 k-points, spin-polarised): 28 s on 16 vCPUs (AMD EPYC).", "Together these used 27 vCPU-minutes."]}}